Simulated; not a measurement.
{"formula": "CaNb2O6", "space_group": "Pbcn", "property": "an error bar on a formation energy", "method": {"name": "BEEF-vdW's ensemble, starting from the crystal as relaxed in r²SCAN", "program": "VASP 6.6.1", "settings": {"compare": "elements"}, "run_in": "BEEF-vdW", "as_run": ["Energies in BEEF-vdW, by VASP. Each spread is one standard deviation over its ensemble of functionals, with the structures and densities held.", "The crystal was relaxed again in BEEF-vdW, without spin, as its ground state had no moments, and its volume grew by 4.7%."], "by_quantity": ["formation energy: BEEF-vdW, with its ensemble's spread"], "in_general": "The crystal, its elements and competing phases are relaxed in BEEF-vdW, which has an ensemble of variants (Wellendorff et al., 2012). All variants are GGAs with the same dispersion, so their spread misses shared errors. Of our 124 nonmagnetic compounds, 65% had a measured enthalpy within one spread. BEEF-vdW's formation enthalpies averaged 0.18 eV per atom too shallow for insulators, 0.12 for carbides, nitrides and borides, and about right for intermetallics. VASP gives the energies, their parts, forces and stresses, and ASE makes the ensemble's members from the parts. Our own scripts step the structures to their minima, take differences between phases, and work out the members' spread and shares."}, "notes": ["Energies in BEEF-vdW, by VASP. Each spread is one standard deviation over its ensemble of functionals, with the structures and densities held.", "It wasn't set against any competing phase."], "structure": {"cell": {"a": 15.001, "b": 5.784, "c": 5.218}, "sites": [["Ca", "4c", 0, 0.2221, 0.25], ["Nb", "8d", 0.1651, 0.3138, 0.7009], ["O", "8d", 0.0884, 0.0986, 0.5954], ["O", "8d", 0.0997, 0.4304, 0.9916], ["O", "8d", 0.243, 0.3599, 0.3766]], "relaxed_in": "r²SCAN", "starting_structure": "a measured one from the Crystallography Open Database"}, "values": {"formation_energy_in_BEEF-vdW_in_eV_per_atom": -2.901, "spread_of_the_formation_energy_over_BEEF-vdW's_ensemble_in_eV_per_atom": 0.273}, "notes_on_the_results": {"notes": ["The crystal was relaxed again in BEEF-vdW, without spin, as its ground state had no moments, and its volume grew by 4.7%.", "Formation energy: −2.901 eV per atom, with a spread of 0.273, from fcc Ca (space group Fm-3m), bcc Nb (space group Im-3m) and O₂ molecules."], "on_the_method": {"uncertainty_of_the_calculation": {"formation energy": "0.27 eV per atom"}}}, "run_times": {"this_calculation": ["VASP, BEEF-vdW single point, 2 runs (36 atoms): 2.3 min (12 k-points, light settings) and 5.3 min (50 k-points) on 32 vCPUs.", "The learned potential PET-OMat, finite-difference Hessian to precondition DFT's relaxation (36 atoms): 11 s on 4 vCPUs (AMD EPYC).", "VASP, BEEF-vdW relaxation (36 atoms, 12 k-points, 5 steps): 8.2 min on 32 vCPUs (Intel Xeon).", "VASP, BEEF-vdW single point with its error ensemble (36 atoms, 50 k-points): 8.8 min on 32 vCPUs (AMD EPYC).", "VASP, BEEF-vdW single point with its error ensemble, 3 runs: from 15 s (1 atom, 14×14×14 k-mesh) to 4.4 min (2 atoms, 1 k-point, spin-polarised) on 16 vCPUs (AMD EPYC), summing to 5.0 min.", "Together these used 14 vCPU-hours."]}}